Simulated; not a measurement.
{"formula": "Hf5Al", "space_group": "Cmmm", "property": "plasma frequency and Fermi velocity", "method": {"name": "r²SCAN", "program": "The DFT code and BoltzTraP2 26.3.1", "known_error": "In our tests on 28 metals, its plasma frequencies missed the measured ones by 13% in the median and were mostly too high, most of all in the magnets Fe and FeSn, at 1.7 and 2.6 times the measured."}, "notes": ["BoltzTraP2 interpolated the bands from 688 irreducible k-points. The sums over the Fermi surface are at 300 K, without spin–orbit coupling. The plasma frequency is Drude's, unscreened. All electrons are taken to have one mean free path λ, which isn't calculated. Correlations that make electrons heavier are left out."], "values": {"plasma_frequency_eV": 3.26, "rms_fermi_velocity_1e5_m_per_s": 2.96, "resistivity_times_mean_free_path_1e-16_ohm_m2": 14.6, "lowest_plasma_frequency_eV": 3.17, "highest_plasma_frequency_eV": 3.37, "resistivity_times_mean_free_path_along_best_axis_1e-16_ohm_m2": 12.8, "resistivity_times_mean_free_path_along_worst_axis_1e-16_ohm_m2": 16.7}, "structure": {"cell": {"a": 4.38, "b": 13.224, "c": 4.352}, "sites": [["Hf", "2a", 0, 0, 0], ["Hf", "4i", 0, 0.3363, 0], ["Hf", "4j", 0, 0.1642, 0.5], ["Al", "2c", 0.5, 0, 0.5]], "relaxed_in": "r²SCAN", "starting_structure": "a calculated one from the Alexandria database"}, "ground_state": {"method": "r²SCAN", "program": "dft", "energy_above_hull_meV_per_atom": 43, "magnetic_order": "none"}, "notes_on_the_results": {"notes": ["The plasma frequency is 3.37 eV along c, 3.24 along a and 3.17 along b, with a root mean square of 3.26. On their own k-mesh, these sums have 0.97 states per eV and atom at the Fermi level.", "The resistivity times λ is 12.8 × 10⁻¹⁶ Ω m² along c, 14.9 along a and 16.7 along b, with a harmonic mean of 14.6."]}, "run_times": {"this_property": ["r²SCAN single point with band energies (6 atoms, 324 k-points, bands at 116 k-points): 18 s on 4 vCPUs (AMD EPYC).", "r²SCAN single point with band energies, 4 runs (6 atoms, 324 k-points): from 7 s (bands at 285 k-points) to 17 s (bands at 688 k-points) on 16 vCPUs (AMD EPYC), summing to 48 s.", "BoltzTraP2, band interpolation and Boltzmann transport, 3 runs (6 atoms, 5 bands): from 3 s (116 irreducible k-points) to 4 s (688 irreducible k-points) on 4 vCPUs (AMD EPYC), summing to 10 s.", "Together these used 15 vCPU-minutes."]}}